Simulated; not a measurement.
{"material": "amorphous Sr₀.₉Al₀.₁O₁.₀₅ on GaN", "family": "amorphous insulators on GaN and silicon carbide", "design": {"channel": "GaN", "host": "Sr", "guest": "Al", "share": 0.1, "nitrogen": 0}, "what": "one periodic stack of amorphous Sr₀.₉Al₀.₁O₁.₀₅ and GaN(0001), with two interfaces", "formula": "Al6Ga120Sr49H18N120O67", "method": "Quenched from the melt with the learned potential PET-MAD, and partly relaxed in r²SCAN with the channel's inner planes held. The barriers use this stack's line-up, HSE06 edges for the channel, and dielectric-dependent PBE0 edges for the vibrating glass. The channel is two mirrored halves, whose backs are capped with hydrogen and face each other across a gap.", "check_against_measurements": {"summary": "Barriers for holes were compared with 18 photoemission values from three groups, mostly of simple oxides on GaN. A change of insulator within one group's values was 0.63 eV off, against 1.03 eV for predicting no change, but among the metal oxides alone it was hardly better than predicting no change. Barriers for electrons failed the same check (1.6 eV off, no better than no change), and oxynitrides, the interface's own dipole and the other properties are unchecked.", "properties": {"barrier for holes": {"bar": "missed, with an error in a change of 0.63 eV, where 0.5 was allowed and predicting no change gives 1.03", "least_change_taken_as_resolved": "0.65 eV"}}, "failed": {"barrier for electrons": "an error in a change of 1.63 eV, against a bar of 0.50 and 1.60 for predicting no change"}}, "known_limit": "Against 12 measured cases on GaN and SiC, ten of this method's conduction edges were within about 0.8 eV, as often high as low. MgO's was about 3 eV too low, and that of an oxide of Al and Ti 1.5 eV too high. So a change in the barrier for electrons between insulators was no better than predicting none.", "caveats": ["By our own rule, a cell is partly crystallised if its cations' strongest Bragg peak is over half a perfect crystal's. Glassy ones have 0.15 to 0.4 of it, and some lie between.", "The hybrid's gaps of these glasses can miss those of real films by about 2 eV either way. Silica's is 9.9 eV against a measured 8.9 (Afanas'ev and Stesmans, 2000), and MgO's barriers on GaN are 2.3 eV for holes and 0.1 for electrons, against a measured 1.2 and 2.8 (Supardan and colleagues, 2019)."], "quench_ps": 13.8, "partly_crystallised": false, "strongest_bragg_peak_of_the_cations": 0.288, "barriers_ev": {"electrons": 1.28, "holes": 0.078}, "r2scan_gap_at_one_k_point_ev": 1.056, "largest_force_left_ev_angstrom": 0.127, "structure_from_learned_potential": {"lattice_angstrom": [[9.567, 5.524, 0.0], [-9.567, 5.524, 0.0], [0.0, 0.0, 52.336]], "sites_fractional": [["Ga", 0.9988, 0.5122, 0.5384], ["Ga", 0.1836, 0.8378, 0.539], ["Ga", 0.9966, 0.9889, 0.5386], ["Ga", 0.1698, 0.3367, 0.5283], ["Ga", 0.327, 0.6543, 0.5391], ["Ga", 0.3407, 0.1768, 0.5385], ["Ga", 0.5123, 0.5021, 0.5364], ["Ga", 0.6645, 0.8394, 0.5381], ["Ga", 0.5012, 0.0004, 0.5281], ["Ga", 0.6636, 0.3238, 0.5345], ["Ga", 0.8382, 0.6662, 0.5296], ["Ga", 0.8475, 0.171, 0.5371], ["N", 0.1701, 0.668, 0.5246], ["N", 0.3375, 0.0105, 0.5235], ["N", 0.1647, 0.1629, 0.5255], ["N", 0.344, 0.4996, 0.5232], ["N", 0.4919, 0.8259, 0.524], ["N", 0.5019, 0.3338, 0.5227], ["N", 0.6728, 0.6755, 0.5241], ["N", 0.8364, 0.999, 0.5245], ["N", 0.6763, 0.1626, 0.5227], ["N", 0.8275, 0.4938, 0.5225], ["N", 0.0112, 0.8313, 0.5241], ["N", 0.0053, 0.3457, 0.5235], ["Ga", 0.1672, 0.667, 0.4875], ["Ga", 0.3312, 0.0011, 0.486], ["Ga", 0.1664, 0.1636, 0.4866], ["Ga", 0.3368, 0.5025, 0.4858], ["Ga", 0.4987, 0.8298, 0.4862], ["Ga", 0.4995, 0.3331, 0.4863], ["Ga", 0.666, 0.6679, 0.4862], ["Ga", 0.8337, 0.9996, 0.4873], ["Ga", 0.6696, 0.1678, 0.4854], ["Ga", 0.8331, 0.4979, 0.4854], ["Ga", 0.0036, 0.835, 0.4864], ["Ga", 0.9984, 0.3352, 0.486], ["N", 0.0, 0.5, 0.4743], ["N", 0.1667, 0.8333, 0.4743], ["N", 0.0, 0.0, 0.4743], ["N", 0.1667, 0.3333, 0.4743], ["N", 0.3333, 0.6667, 0.4743], ["N", 0.3333, 0.1667, 0.4743], ["N", 0.5, 0.5, 0.4743], ["N", 0.6667, 0.8333, 0.4743], ["N", 0.5, 0.0, 0.4743], ["N", 0.6667, 0.3333, 0.4743], ["N", 0.8333, 0.6667, 0.4743], ["N", 0.8333, 0.1667, 0.4743], ["Ga", 0.0, 0.5, 0.4369], ["Ga", 0.1667, 0.8333, 0.4369], ["Ga", 0.0, 0.0, 0.4369], ["Ga", 0.1667, 0.3333, 0.4369], ["Ga", 0.3333, 0.6667, 0.4369], ["Ga", 0.3333, 0.1667, 0.4369], ["Ga", 0.5, 0.5, 0.4369], ["Ga", 0.6667, 0.8333, 0.4369], ["Ga", 0.5, 0.0, 0.4369], ["Ga", 0.6667, 0.3333, 0.4369], ["Ga", 0.8333, 0.6667, 0.4369], ["Ga", 0.8333, 0.1667, 0.4369], ["N", 0.1667, 0.6667, 0.4246], ["N", 0.3333, 1.0, 0.4246], ["N", 0.1667, 0.1667, 0.4246], ["N", 0.3333, 0.5, 0.4246], ["N", 0.5, 0.8333, 0.4246], ["N", 0.5, 0.3333, 0.4246], ["N", 0.6667, 0.6667, 0.4246], ["N", 0.8333, 1.0, 0.4246], ["N", 0.6667, 0.1667, 0.4246], ["N", 0.8333, 0.5, 0.4246], ["N", 0.0, 0.8333, 0.4246], ["N", 1.0, 0.3333, 0.4246], ["Ga", 0.1667, 0.6667, 0.3872], ["Ga", 0.3333, 1.0, 0.3872], ["Ga", 0.1667, 0.1667, 0.3872], ["Ga", 0.3333, 0.5, 0.3872], ["Ga", 0.5, 0.8333, 0.3872], ["Ga", 0.5, 0.3333, 0.3872], ["Ga", 0.6667, 0.6667, 0.3872], ["Ga", 0.8333, 1.0, 0.3872], ["Ga", 0.6667, 0.1667, 0.3872], ["Ga", 0.8333, 0.5, 0.3872], ["Ga", 0.0, 0.8333, 0.3872], ["Ga", 1.0, 0.3333, 0.3872], ["N", 0.0, 0.5, 0.375], ["N", 0.1667, 0.8333, 0.375], ["N", 0.0, 0.0, 0.375], ["N", 0.1667, 0.3333, 0.375], ["N", 0.3333, 0.6667, 0.375], ["N", 0.3333, 0.1667, 0.375], ["N", 0.5, 0.5, 0.375], ["N", 0.6667, 0.8333, 0.375], ["N", 0.5, 0.0, 0.375], ["N", 0.6667, 0.3333, 0.375], ["N", 0.8333, 0.6667, 0.375], ["N", 0.8333, 0.1667, 0.375], ["Ga", 0.0, 0.5, 0.3376], ["Ga", 0.1667, 0.8333, 0.3376], ["Ga", 0.0, 0.0, 0.3376], ["Ga", 0.1667, 0.3333, 0.3376], ["Ga", 0.3333, 0.6667, 0.3376], ["Ga", 0.3333, 0.1667, 0.3376], ["Ga", 0.5, 0.5, 0.3376], ["Ga", 0.6667, 0.8333, 0.3376], ["Ga", 0.5, 0.0, 0.3376], ["Ga", 0.6667, 0.3333, 0.3376], ["Ga", 0.8333, 0.6667, 0.3376], ["Ga", 0.8333, 0.1667, 0.3376], ["N", 0.1667, 0.6667, 0.3254], ["N", 0.3333, 1.0, 0.3254], ["N", 0.1667, 0.1667, 0.3254], ["N", 0.3333, 0.5, 0.3254], ["N", 0.5, 0.8333, 0.3254], ["N", 0.5, 0.3333, 0.3254], ["N", 0.6667, 0.6667, 0.3254], ["N", 0.8333, 1.0, 0.3254], ["N", 0.6667, 0.1667, 0.3254], ["N", 0.8333, 0.5, 0.3254], ["N", 0.0, 0.8333, 0.3254], ["N", 1.0, 0.3333, 0.3254], ["H", 0.3333, 1.0, 0.3059], ["H", 0.1667, 0.1667, 0.3059], ["H", 0.3333, 0.5, 0.3059], ["H", 0.5, 0.8333, 0.3059], ["H", 0.6667, 0.6667, 0.3059], ["H", 0.6667, 0.1667, 0.3059], ["H", 0.8333, 0.5, 0.3059], ["H", 0.0, 0.8333, 0.3059], ["H", 1.0, 0.3333, 0.3059], ["Ga", 0.9949, 0.5061, 0.0011], ["Ga", 0.181, 0.8251, 0.0045], ["Ga", 0.9968, 0.991, 0.9983], ["Ga", 0.1784, 0.3419, 0.9966], ["Ga", 0.3405, 0.6845, 0.0029], ["Ga", 0.3241, 0.1603, 0.9977], ["Ga", 0.5219, 0.5005, 0.9989], ["Ga", 0.6644, 0.827, 0.9988], ["Ga", 0.4831, 0.9858, 0.0019], ["Ga", 0.6516, 0.3402, 0.9992], ["Ga", 0.8539, 0.6543, 0.9994], ["Ga", 0.8381, 0.1742, 0.9963], ["N", 0.1648, 0.6552, 0.0155], ["N", 0.3311, 0.0033, 0.0142], ["N", 0.1606, 0.1658, 0.0105], ["N", 0.3495, 0.5126, 0.0092], ["N", 0.5098, 0.8386, 0.0147], ["N", 0.4843, 0.3238, 0.0135], ["N", 0.6855, 0.6696, 0.0108], ["N", 0.832, 0.0011, 0.01], ["N", 0.6581, 0.1654, 0.0072], ["N", 0.8223, 0.4834, 0.0147], ["N", 0.0098, 0.8298, 0.0118], ["N", 0.006, 0.3397, 0.0098], ["Ga", 0.1659, 0.6645, 0.0518], ["Ga", 0.3336, 0.0022, 0.0508], ["Ga", 0.1661, 0.1666, 0.0483], ["Ga", 0.3355, 0.5007, 0.0485], ["Ga", 0.5021, 0.8341, 0.0511], ["Ga", 0.4976, 0.3316, 0.05], ["Ga", 0.6693, 0.6672, 0.0488], ["Ga", 0.8332, 0.0004, 0.0482], ["Ga", 0.6665, 0.1675, 0.0483], ["Ga", 0.8317, 0.4984, 0.0508], ["Ga", 0.0001, 0.8332, 0.0495], ["Ga", 0.0015, 0.3341, 0.0483], ["N", 0.0, 0.5, 0.0619], ["N", 0.1667, 0.8333, 0.0619], ["N", 0.0, 0.0, 0.0619], ["N", 0.1667, 0.3333, 0.0619], ["N", 0.3333, 0.6667, 0.0619], ["N", 0.3333, 0.1667, 0.0619], ["N", 0.5, 0.5, 0.0619], ["N", 0.6667, 0.8333, 0.0619], ["N", 0.5, 0.0, 0.0619], ["N", 0.6667, 0.3333, 0.0619], ["N", 0.8333, 0.6667, 0.0619], ["N", 0.8333, 0.1667, 0.0619], ["Ga", 0.0, 0.5, 0.0992], ["Ga", 0.1667, 0.8333, 0.0992], ["Ga", 0.0, 0.0, 0.0992], ["Ga", 0.1667, 0.3333, 0.0992], ["Ga", 0.3333, 0.6667, 0.0992], ["Ga", 0.3333, 0.1667, 0.0992], ["Ga", 0.5, 0.5, 0.0992], ["Ga", 0.6667, 0.8333, 0.0992], ["Ga", 0.5, 0.0, 0.0992], ["Ga", 0.6667, 0.3333, 0.0992], ["Ga", 0.8333, 0.6667, 0.0992], ["Ga", 0.8333, 0.1667, 0.0992], ["N", 0.1667, 0.6667, 0.1115], ["N", 0.3333, 1.0, 0.1115], ["N", 0.1667, 0.1667, 0.1115], ["N", 0.3333, 0.5, 0.1115], ["N", 0.5, 0.8333, 0.1115], ["N", 0.5, 0.3333, 0.1115], ["N", 0.6667, 0.6667, 0.1115], ["N", 0.8333, 1.0, 0.1115], ["N", 0.6667, 0.1667, 0.1115], ["N", 0.8333, 0.5, 0.1115], ["N", 0.0, 0.8333, 0.1115], ["N", 1.0, 0.3333, 0.1115], ["Ga", 0.1667, 0.6667, 0.1489], ["Ga", 0.3333, 1.0, 0.1489], ["Ga", 0.1667, 0.1667, 0.1489], ["Ga", 0.3333, 0.5, 0.1489], ["Ga", 0.5, 0.8333, 0.1489], ["Ga", 0.5, 0.3333, 0.1489], ["Ga", 0.6667, 0.6667, 0.1489], ["Ga", 0.8333, 1.0, 0.1489], ["Ga", 0.6667, 0.1667, 0.1489], ["Ga", 0.8333, 0.5, 0.1489], ["Ga", 0.0, 0.8333, 0.1489], ["Ga", 1.0, 0.3333, 0.1489], ["N", 0.0, 0.5, 0.1611], ["N", 0.1667, 0.8333, 0.1611], ["N", 0.0, 0.0, 0.1611], ["N", 0.1667, 0.3333, 0.1611], ["N", 0.3333, 0.6667, 0.1611], ["N", 0.3333, 0.1667, 0.1611], ["N", 0.5, 0.5, 0.1611], ["N", 0.6667, 0.8333, 0.1611], ["N", 0.5, 0.0, 0.1611], ["N", 0.6667, 0.3333, 0.1611], ["N", 0.8333, 0.6667, 0.1611], ["N", 0.8333, 0.1667, 0.1611], ["Ga", 0.0, 0.5, 0.1985], ["Ga", 0.1667, 0.8333, 0.1985], ["Ga", 0.0, 0.0, 0.1985], ["Ga", 0.1667, 0.3333, 0.1985], ["Ga", 0.3333, 0.6667, 0.1985], ["Ga", 0.3333, 0.1667, 0.1985], ["Ga", 0.5, 0.5, 0.1985], ["Ga", 0.6667, 0.8333, 0.1985], ["Ga", 0.5, 0.0, 0.1985], ["Ga", 0.6667, 0.3333, 0.1985], ["Ga", 0.8333, 0.6667, 0.1985], ["Ga", 0.8333, 0.1667, 0.1985], ["N", 0.1667, 0.6667, 0.2107], ["N", 0.3333, 1.0, 0.2107], ["N", 0.1667, 0.1667, 0.2107], ["N", 0.3333, 0.5, 0.2107], ["N", 0.5, 0.8333, 0.2107], ["N", 0.5, 0.3333, 0.2107], ["N", 0.6667, 0.6667, 0.2107], ["N", 0.8333, 1.0, 0.2107], ["N", 0.6667, 0.1667, 0.2107], ["N", 0.8333, 0.5, 0.2107], ["N", 0.0, 0.8333, 0.2107], ["N", 1.0, 0.3333, 0.2107], ["H", 0.3333, 1.0, 0.2302], ["H", 0.1667, 0.1667, 0.2302], ["H", 0.3333, 0.5, 0.2302], ["H", 0.5, 0.8333, 0.2302], ["H", 0.6667, 0.6667, 0.2302], ["H", 0.6667, 0.1667, 0.2302], ["H", 0.8333, 0.5, 0.2302], ["H", 0.0, 0.8333, 0.2302], ["H", 1.0, 0.3333, 0.2302], ["O", 0.7044, 0.1914, 0.9111], ["O", 0.6942, 0.1106, 0.6227], ["Sr", 0.8364, 0.8648, 0.7673], ["O", 0.8405, 0.6922, 0.7396], ["O", 0.6963, 0.4801, 0.7016], ["Sr", 0.2279, 0.4426, 0.8828], ["Sr", 0.7015, 0.9872, 0.8245], ["Sr", 0.1611, 0.8886, 0.9484], ["O", 0.4878, 0.6417, 0.6801], ["O", 0.0172, 0.8527, 0.6888], ["Sr", 0.1326, 0.2456, 0.7673], ["O", 0.7376, 0.7869, 0.6232], ["O", 0.0434, 0.4028, 0.7971], ["O", 0.4362, 0.9138, 0.9115], ["Sr", 0.5837, 0.2279, 0.6464], ["Sr", 0.3508, 0.9346, 0.8373], ["Al", 0.0088, 0.2705, 0.8205], ["Sr", 0.7341, 0.732, 0.7006], ["Sr", 0.447, 0.1976, 0.7787], ["O", 0.2615, 0.8737, 0.5711], ["O", 0.9023, 0.2035, 0.5701], ["O", 0.4322, 0.538, 0.9116], ["O", 0.1178, 0.5218, 0.9144], ["O", 0.1475, 0.9172, 0.86], ["O", 0.6424, 0.3985, 0.6112], ["O", 0.5915, 0.1259, 0.8062], ["Sr", 0.0531, 0.4418, 0.7243], ["O", 0.9897, 0.7666, 0.9157], ["Sr", 0.5394, 0.7776, 0.8859], ["O", 0.0303, 0.7647, 0.6254], ["Sr", 0.6677, 0.657, 0.827], ["O", 0.9817, 0.4075, 0.6815], ["Sr", 0.5032, 0.9555, 0.5921], ["Sr", 0.5907, 0.8815, 0.6547], ["Sr", 0.184, 0.003, 0.5994], ["O", 0.3605, 0.3761, 0.7899], ["Sr", 0.7148, 0.0387, 0.7156], ["O", 0.0831, 0.1691, 0.8944], ["O", 0.2142, 0.7198, 0.7459], ["Sr", 0.8259, 0.6587, 0.5986], ["O", 0.8319, 0.9925, 0.6792], ["Sr", 0.032, 0.1557, 0.9406], ["O", 0.573, 0.086, 0.7487], ["Sr", 0.9434, 0.8927, 0.8841], ["Sr", 0.2831, 0.9558, 0.6735], ["Sr", 0.4406, 0.8644, 0.7716], ["O", 0.3004, 0.1197, 0.7092], ["Sr", 0.543, 0.2116, 0.7157], ["O", 0.079, 0.133, 0.6231], ["O", 0.4477, 0.185, 0.898], ["Sr", 0.4073, 0.4044, 0.6984], ["O", 0.479, 0.4269, 0.8419], ["O", 0.9595, 0.5537, 0.5701], ["Sr", 0.6392, 0.9958, 0.9431], ["Sr", 0.899, 0.4193, 0.9359], ["O", 0.6202, 0.2643, 0.5674], ["Sr", 0.324, 0.5959, 0.9437], ["O", 0.3549, 0.2182, 0.5734], ["Sr", 0.9475, 0.9065, 0.6491], ["O", 0.2908, 0.5814, 0.5711], ["O", 0.9378, 0.1824, 0.7374], ["O", 0.7433, 0.8546, 0.8561], ["Sr", 0.838, 0.1225, 0.8835], ["Sr", 0.9841, 0.6174, 0.6709], ["Sr", 0.8263, 0.3339, 0.5964], ["Al", 0.532, 0.0861, 0.8973], ["Sr", 0.2728, 0.1648, 0.8706], ["O", 0.8548, 0.201, 0.9614], ["O", 0.1797, 0.3143, 0.8337], ["O", 0.3299, 0.1389, 0.6396], ["O", 0.3218, 0.1516, 0.822], ["O", 0.967, 0.6109, 0.9734], ["O", 0.3208, 0.1301, 0.9633], ["Sr", 0.1796, 0.7439, 0.8907], ["Sr", 0.0697, 0.9625, 0.8134], ["O", 0.5514, 0.7497, 0.7986], ["O", 0.9807, 0.9456, 0.964], ["O", 0.5727, 0.0489, 0.8654], ["O", 0.253, 0.7786, 0.8035], ["O", 0.6299, 0.8537, 0.5715], ["Sr", 0.3768, 0.7096, 0.7136], ["Sr", 0.6591, 0.2647, 0.8434], ["O", 0.102, 0.0096, 0.7651], ["O", 0.3148, 0.6757, 0.8609], ["O", 0.5462, 0.0583, 0.6809], ["O", 0.8764, 0.7377, 0.8017], ["Al", 0.7529, 0.5076, 0.7353], ["O", 0.215, 0.3625, 0.962], ["Sr", 0.4991, 0.5619, 0.7611], ["O", 0.2939, 0.4606, 0.7311], ["Sr", 0.4405, 0.329, 0.9352], ["O", 0.5665, 0.505, 0.5699], ["O", 0.6194, 0.8061, 0.7351], ["O", 0.9368, 0.1082, 0.8026], ["Al", 0.3398, 0.3219, 0.8217], ["O", 0.226, 0.7172, 0.6805], ["O", 0.0491, 0.4274, 0.6207], ["Sr", 0.1214, 0.8641, 0.7317], ["Sr", 0.5, 0.633, 0.6031], ["Sr", 0.7979, 0.2332, 0.7721], ["O", 0.1942, 0.278, 0.6699], ["Sr", 0.1631, 0.6653, 0.6014], ["Sr", 0.8357, 0.0005, 0.5973], ["Sr", 0.0702, 0.1063, 0.7044], ["O", 0.861, 0.4443, 0.7475], ["O", 0.6011, 0.7815, 0.9657], ["O", 0.3312, 0.4039, 0.6233], ["Al", 0.534, 0.3429, 0.5839], ["Sr", 0.1542, 0.3403, 0.5918], ["Sr", 0.7784, 0.7538, 0.9417], ["Sr", 0.294, 0.593, 0.8176], ["Al", 0.2456, 0.2424, 0.6399], ["O", 0.8751, 0.2431, 0.8423], ["Sr", 0.9413, 0.2317, 0.6538], ["Sr", 0.0284, 0.6304, 0.782], ["O", 0.5829, 0.4037, 0.7495], ["Sr", 0.2551, 0.5416, 0.6555], ["O", 0.3271, 0.8229, 0.9777], ["O", 0.4036, 0.7719, 0.6218], ["O", 0.622, 0.4539, 0.9715], ["O", 0.768, 0.9239, 0.9145], ["O", 0.9813, 0.9388, 0.5719]]}, "structure_after_r2scan": {"lattice_angstrom": [[9.567, 5.524, 0.0], [-9.567, 5.524, 0.0], [0.0, 0.0, 52.336]], "sites_fractional": [["Ga", 0.9957, 0.5119, 0.5387], ["Ga", 0.1803, 0.8382, 0.5392], ["Ga", 0.9926, 0.9883, 0.5388], ["Ga", 0.1693, 0.3379, 0.5294], ["Ga", 0.3233, 0.6538, 0.5392], ["Ga", 0.3381, 0.1761, 0.5388], ["Ga", 0.5102, 0.5025, 0.5367], ["Ga", 0.6615, 0.8386, 0.5385], ["Ga", 0.4998, 0.0002, 0.5289], ["Ga", 0.6607, 0.324, 0.5348], ["Ga", 0.8384, 0.6652, 0.5314], ["Ga", 0.8444, 0.1715, 0.5375], ["N", 0.1671, 0.6683, 0.5247], ["N", 0.3363, 0.0103, 0.5237], ["N", 0.1626, 0.1632, 0.5257], ["N", 0.3426, 0.5006, 0.5233], ["N", 0.4896, 0.8258, 0.524], ["N", 0.4993, 0.334, 0.5229], ["N", 0.6727, 0.6753, 0.5247], ["N", 0.8333, 0.9995, 0.5247], ["N", 0.6737, 0.1634, 0.523], ["N", 0.825, 0.4928, 0.5225], ["N", 0.0088, 0.8318, 0.5243], ["N", 0.0043, 0.3455, 0.5239], ["Ga", 0.1668, 0.667, 0.4877], ["Ga", 0.3313, 0.0012, 0.4863], ["Ga", 0.1661, 0.1639, 0.487], ["Ga", 0.3366, 0.5024, 0.4861], ["Ga", 0.4983, 0.8299, 0.4865], ["Ga", 0.4992, 0.3332, 0.4865], ["Ga", 0.6667, 0.6682, 0.4868], ["Ga", 0.8332, 0.9997, 0.4876], ["Ga", 0.6694, 0.1677, 0.4857], ["Ga", 0.8327, 0.4983, 0.4857], ["Ga", 0.0029, 0.8344, 0.4868], ["Ga", 0.9986, 0.3355, 0.4864], ["N", 0.0, 0.5, 0.4743], ["N", 0.1667, 0.8333, 0.4743], ["N", 0.0, 0.0, 0.4743], ["N", 0.1667, 0.3333, 0.4743], ["N", 0.3333, 0.6667, 0.4743], ["N", 0.3333, 0.1667, 0.4743], ["N", 0.5, 0.5, 0.4743], ["N", 0.6667, 0.8333, 0.4743], ["N", 0.5, 0.0, 0.4743], ["N", 0.6667, 0.3333, 0.4743], ["N", 0.8333, 0.6667, 0.4743], ["N", 0.8333, 0.1667, 0.4743], ["Ga", 0.0, 0.5, 0.4369], ["Ga", 0.1667, 0.8333, 0.4369], ["Ga", 0.0, 0.0, 0.4369], ["Ga", 0.1667, 0.3333, 0.4369], ["Ga", 0.3333, 0.6667, 0.4369], ["Ga", 0.3333, 0.1667, 0.4369], ["Ga", 0.5, 0.5, 0.4369], ["Ga", 0.6667, 0.8333, 0.4369], ["Ga", 0.5, 0.0, 0.4369], ["Ga", 0.6667, 0.3333, 0.4369], ["Ga", 0.8333, 0.6667, 0.4369], ["Ga", 0.8333, 0.1667, 0.4369], ["N", 0.1667, 0.6667, 0.4246], ["N", 0.3333, 1.0, 0.4246], ["N", 0.1667, 0.1667, 0.4246], ["N", 0.3333, 0.5, 0.4246], ["N", 0.5, 0.8333, 0.4246], ["N", 0.5, 0.3333, 0.4246], ["N", 0.6667, 0.6667, 0.4246], ["N", 0.8333, 1.0, 0.4246], ["N", 0.6667, 0.1667, 0.4246], ["N", 0.8333, 0.5, 0.4246], ["N", 0.0, 0.8333, 0.4246], ["N", 1.0, 0.3333, 0.4246], ["Ga", 0.1667, 0.6667, 0.3872], ["Ga", 0.3333, 1.0, 0.3872], ["Ga", 0.1667, 0.1667, 0.3872], ["Ga", 0.3333, 0.5, 0.3872], ["Ga", 0.5, 0.8333, 0.3872], ["Ga", 0.5, 0.3333, 0.3872], ["Ga", 0.6667, 0.6667, 0.3872], ["Ga", 0.8333, 1.0, 0.3872], ["Ga", 0.6667, 0.1667, 0.3872], ["Ga", 0.8333, 0.5, 0.3872], ["Ga", 0.0, 0.8333, 0.3872], ["Ga", 1.0, 0.3333, 0.3872], ["N", 0.0, 0.5, 0.375], ["N", 0.1667, 0.8333, 0.375], ["N", 0.0, 0.0, 0.375], ["N", 0.1667, 0.3333, 0.375], ["N", 0.3333, 0.6667, 0.375], ["N", 0.3333, 0.1667, 0.375], ["N", 0.5, 0.5, 0.375], ["N", 0.6667, 0.8333, 0.375], ["N", 0.5, 0.0, 0.375], ["N", 0.6667, 0.3333, 0.375], ["N", 0.8333, 0.6667, 0.375], ["N", 0.8333, 0.1667, 0.375], ["Ga", 0.0, 0.5, 0.3376], ["Ga", 0.1667, 0.8333, 0.3376], ["Ga", 0.0, 0.0, 0.3376], ["Ga", 0.1667, 0.3333, 0.3376], ["Ga", 0.3333, 0.6667, 0.3376], ["Ga", 0.3333, 0.1667, 0.3376], ["Ga", 0.5, 0.5, 0.3376], ["Ga", 0.6667, 0.8333, 0.3376], ["Ga", 0.5, 0.0, 0.3376], ["Ga", 0.6667, 0.3333, 0.3376], ["Ga", 0.8333, 0.6667, 0.3376], ["Ga", 0.8333, 0.1667, 0.3376], ["N", 0.1667, 0.6667, 0.3254], ["N", 0.3333, 1.0, 0.3254], ["N", 0.1667, 0.1667, 0.3254], ["N", 0.3333, 0.5, 0.3254], ["N", 0.5, 0.8333, 0.3254], ["N", 0.5, 0.3333, 0.3254], ["N", 0.6667, 0.6667, 0.3254], ["N", 0.8333, 1.0, 0.3254], ["N", 0.6667, 0.1667, 0.3254], ["N", 0.8333, 0.5, 0.3254], ["N", 0.0, 0.8333, 0.3254], ["N", 1.0, 0.3333, 0.3254], ["H", 0.3333, 1.0, 0.3059], ["H", 0.1667, 0.1667, 0.3059], ["H", 0.3333, 0.5, 0.3059], ["H", 0.5, 0.8333, 0.3059], ["H", 0.6667, 0.6667, 0.3059], ["H", 0.6667, 0.1667, 0.3059], ["H", 0.8333, 0.5, 0.3059], ["H", 0.0, 0.8333, 0.3059], ["H", 1.0, 0.3333, 0.3059], ["Ga", 0.9924, 0.5052, 0.001], ["Ga", 0.1784, 0.8252, 0.0013], ["Ga", 0.0014, 0.9973, 0.9979], ["Ga", 0.1752, 0.3412, 0.9967], ["Ga", 0.3411, 0.6846, 0.0023], ["Ga", 0.3271, 0.1645, 0.9994], ["Ga", 0.5219, 0.5028, 0.9994], ["Ga", 0.6665, 0.8298, 0.9994], ["Ga", 0.4811, 0.9871, 0.0025], ["Ga", 0.6503, 0.3407, 0.9998], ["Ga", 0.8495, 0.6519, 0.9995], ["Ga", 0.8335, 0.1734, 0.9971], ["N", 0.1648, 0.6576, 0.0145], ["N", 0.3269, 0.001, 0.0142], ["N", 0.1625, 0.1694, 0.0112], ["N", 0.3481, 0.5122, 0.0092], ["N", 0.5084, 0.839, 0.0147], ["N", 0.4866, 0.328, 0.0144], ["N", 0.6842, 0.6704, 0.0115], ["N", 0.834, 0.0035, 0.0104], ["N", 0.6556, 0.1658, 0.0086], ["N", 0.8213, 0.4835, 0.0152], ["N", 0.0077, 0.83, 0.0109], ["N", 0.0037, 0.3393, 0.0102], ["Ga", 0.166, 0.6655, 0.0509], ["Ga", 0.3323, 0.0011, 0.0506], ["Ga", 0.166, 0.1671, 0.0485], ["Ga", 0.3354, 0.5007, 0.0483], ["Ga", 0.5018, 0.8341, 0.051], ["Ga", 0.4982, 0.3323, 0.0504], ["Ga", 0.6693, 0.6672, 0.049], ["Ga", 0.8338, 0.0009, 0.0482], ["Ga", 0.6659, 0.1675, 0.0483], ["Ga", 0.8317, 0.4984, 0.051], ["Ga", 0.0008, 0.8334, 0.0488], ["Ga", 0.0011, 0.3342, 0.0483], ["N", 0.0, 0.5, 0.0619], ["N", 0.1667, 0.8333, 0.0619], ["N", 0.0, 0.0, 0.0619], ["N", 0.1667, 0.3333, 0.0619], ["N", 0.3333, 0.6667, 0.0619], ["N", 0.3333, 0.1667, 0.0619], ["N", 0.5, 0.5, 0.0619], ["N", 0.6667, 0.8333, 0.0619], ["N", 0.5, 0.0, 0.0619], ["N", 0.6667, 0.3333, 0.0619], ["N", 0.8333, 0.6667, 0.0619], ["N", 0.8333, 0.1667, 0.0619], ["Ga", 0.0, 0.5, 0.0992], ["Ga", 0.1667, 0.8333, 0.0992], ["Ga", 0.0, 0.0, 0.0992], ["Ga", 0.1667, 0.3333, 0.0992], ["Ga", 0.3333, 0.6667, 0.0992], ["Ga", 0.3333, 0.1667, 0.0992], ["Ga", 0.5, 0.5, 0.0992], ["Ga", 0.6667, 0.8333, 0.0992], ["Ga", 0.5, 0.0, 0.0992], ["Ga", 0.6667, 0.3333, 0.0992], ["Ga", 0.8333, 0.6667, 0.0992], ["Ga", 0.8333, 0.1667, 0.0992], ["N", 0.1667, 0.6667, 0.1115], ["N", 0.3333, 1.0, 0.1115], ["N", 0.1667, 0.1667, 0.1115], ["N", 0.3333, 0.5, 0.1115], ["N", 0.5, 0.8333, 0.1115], ["N", 0.5, 0.3333, 0.1115], ["N", 0.6667, 0.6667, 0.1115], ["N", 0.8333, 1.0, 0.1115], ["N", 0.6667, 0.1667, 0.1115], ["N", 0.8333, 0.5, 0.1115], ["N", 0.0, 0.8333, 0.1115], ["N", 1.0, 0.3333, 0.1115], ["Ga", 0.1667, 0.6667, 0.1489], ["Ga", 0.3333, 1.0, 0.1489], ["Ga", 0.1667, 0.1667, 0.1489], ["Ga", 0.3333, 0.5, 0.1489], ["Ga", 0.5, 0.8333, 0.1489], ["Ga", 0.5, 0.3333, 0.1489], ["Ga", 0.6667, 0.6667, 0.1489], ["Ga", 0.8333, 1.0, 0.1489], ["Ga", 0.6667, 0.1667, 0.1489], ["Ga", 0.8333, 0.5, 0.1489], ["Ga", 0.0, 0.8333, 0.1489], ["Ga", 1.0, 0.3333, 0.1489], ["N", 0.0, 0.5, 0.1611], ["N", 0.1667, 0.8333, 0.1611], ["N", 0.0, 0.0, 0.1611], ["N", 0.1667, 0.3333, 0.1611], ["N", 0.3333, 0.6667, 0.1611], ["N", 0.3333, 0.1667, 0.1611], ["N", 0.5, 0.5, 0.1611], ["N", 0.6667, 0.8333, 0.1611], ["N", 0.5, 0.0, 0.1611], ["N", 0.6667, 0.3333, 0.1611], ["N", 0.8333, 0.6667, 0.1611], ["N", 0.8333, 0.1667, 0.1611], ["Ga", 0.0, 0.5, 0.1985], ["Ga", 0.1667, 0.8333, 0.1985], ["Ga", 0.0, 0.0, 0.1985], ["Ga", 0.1667, 0.3333, 0.1985], ["Ga", 0.3333, 0.6667, 0.1985], ["Ga", 0.3333, 0.1667, 0.1985], ["Ga", 0.5, 0.5, 0.1985], ["Ga", 0.6667, 0.8333, 0.1985], ["Ga", 0.5, 0.0, 0.1985], ["Ga", 0.6667, 0.3333, 0.1985], ["Ga", 0.8333, 0.6667, 0.1985], ["Ga", 0.8333, 0.1667, 0.1985], ["N", 0.1667, 0.6667, 0.2107], ["N", 0.3333, 1.0, 0.2107], ["N", 0.1667, 0.1667, 0.2107], ["N", 0.3333, 0.5, 0.2107], ["N", 0.5, 0.8333, 0.2107], ["N", 0.5, 0.3333, 0.2107], ["N", 0.6667, 0.6667, 0.2107], ["N", 0.8333, 1.0, 0.2107], ["N", 0.6667, 0.1667, 0.2107], ["N", 0.8333, 0.5, 0.2107], ["N", 0.0, 0.8333, 0.2107], ["N", 1.0, 0.3333, 0.2107], ["H", 0.3333, 1.0, 0.2302], ["H", 0.1667, 0.1667, 0.2302], ["H", 0.3333, 0.5, 0.2302], ["H", 0.5, 0.8333, 0.2302], ["H", 0.6667, 0.6667, 0.2302], ["H", 0.6667, 0.1667, 0.2302], ["H", 0.8333, 0.5, 0.2302], ["H", 0.0, 0.8333, 0.2302], ["H", 1.0, 0.3333, 0.2302], ["O", 0.6613, 0.1908, 0.9147], ["O", 0.6792, 0.1097, 0.6231], ["Sr", 0.807, 0.8642, 0.7687], ["O", 0.8088, 0.692, 0.7415], ["O", 0.6564, 0.4788, 0.7045], ["Sr", 0.1755, 0.4328, 0.8813], ["Sr", 0.681, 0.9934, 0.824], ["Sr", 0.215, 0.953, 0.9397], ["O", 0.4698, 0.6478, 0.6804], ["O", 0.9921, 0.8471, 0.6895], ["Sr", 0.1069, 0.2503, 0.7686], ["O", 0.7238, 0.7876, 0.6235], ["O", 0.0224, 0.4081, 0.7984], ["O", 0.404, 0.9118, 0.914], ["Sr", 0.5658, 0.2266, 0.6474], ["Sr", 0.3257, 0.9395, 0.8372], ["Al", 0.9884, 0.2765, 0.8218], ["Sr", 0.713, 0.7345, 0.7019], ["Sr", 0.4169, 0.1924, 0.7787], ["O", 0.2511, 0.8743, 0.5717], ["O", 0.8917, 0.2052, 0.5707], ["O", 0.3769, 0.5376, 0.9109], ["O", 0.0565, 0.5004, 0.9134], ["O", 0.1188, 0.9199, 0.8594], ["O", 0.6286, 0.3962, 0.6119], ["O", 0.5629, 0.1214, 0.8064], ["Sr", 0.0291, 0.4455, 0.7238], ["O", 0.9876, 0.799, 0.9146], ["Sr", 0.4925, 0.7687, 0.8871], ["O", 0.018, 0.7694, 0.6256], ["Sr", 0.6417, 0.6606, 0.8281], ["O", 0.9343, 0.3984, 0.6821], ["Sr", 0.4908, 0.9535, 0.5929], ["Sr", 0.5754, 0.8846, 0.6558], ["Sr", 0.1703, 0.003, 0.6003], ["O", 0.3361, 0.3862, 0.7914], ["Sr", 0.695, 0.0443, 0.7161], ["O", 0.0539, 0.1731, 0.8924], ["O", 0.1926, 0.7227, 0.7461], ["Sr", 0.8121, 0.66, 0.5998], ["O", 0.8139, 0.9961, 0.6797], ["Sr", 0.0043, 0.1614, 0.9385], ["O", 0.5539, 0.0914, 0.7491], ["Sr", 0.9167, 0.9105, 0.8831], ["Sr", 0.2606, 0.9529, 0.6752], ["Sr", 0.423, 0.8688, 0.7716], ["O", 0.2736, 0.1107, 0.7107], ["Sr", 0.5185, 0.2131, 0.7164], ["O", 0.0631, 0.1335, 0.6231], ["O", 0.3788, 0.1573, 0.9071], ["Sr", 0.3888, 0.4111, 0.6978], ["O", 0.4707, 0.415, 0.8419], ["O", 0.9494, 0.5569, 0.5696], ["Sr", 0.6171, 0.9888, 0.9444], ["Sr", 0.8456, 0.4053, 0.9383], ["O", 0.6137, 0.2663, 0.5676], ["Sr", 0.2569, 0.5868, 0.9418], ["O", 0.3477, 0.216, 0.5737], ["Sr", 0.9311, 0.91, 0.6503], ["O", 0.2773, 0.5779, 0.571], ["O", 0.9165, 0.1916, 0.7382], ["O", 0.6999, 0.8585, 0.8582], ["Sr", 0.7963, 0.1302, 0.8845], ["Sr", 0.9645, 0.6182, 0.6707], ["Sr", 0.8129, 0.3336, 0.5973], ["Al", 0.4905, 0.0882, 0.9008], ["Sr", 0.2496, 0.1654, 0.8713], ["O", 0.8331, 0.2005, 0.9626], ["O", 0.1634, 0.3242, 0.8352], ["O", 0.3102, 0.1379, 0.6411], ["O", 0.2953, 0.1527, 0.822], ["O", 0.9599, 0.6019, 0.9735], ["O", 0.3437, 0.1542, 0.9655], ["Sr", 0.119, 0.7282, 0.8873], ["Sr", 0.0465, 0.9671, 0.8134], ["O", 0.535, 0.756, 0.7989], ["O", 0.001, 0.9755, 0.9634], ["O", 0.5288, 0.0754, 0.8679], ["O", 0.2333, 0.7827, 0.8034], ["O", 0.6203, 0.8528, 0.5715], ["Sr", 0.3552, 0.711, 0.7145], ["Sr", 0.6256, 0.276, 0.8409], ["O", 0.0726, 0.0113, 0.7653], ["O", 0.2806, 0.677, 0.8611], ["O", 0.5228, 0.0557, 0.6815], ["O", 0.8506, 0.741, 0.8039], ["Al", 0.7264, 0.508, 0.7372], ["O", 0.2016, 0.3631, 0.9619], ["Sr", 0.4776, 0.5618, 0.7615], ["O", 0.273, 0.4618, 0.7307], ["Sr", 0.4134, 0.3497, 0.9377], ["O", 0.5574, 0.5047, 0.5705], ["O", 0.5951, 0.811, 0.7359], ["O", 0.9187, 0.1132, 0.8046], ["Al", 0.3209, 0.3254, 0.8225], ["O", 0.2023, 0.7097, 0.6807], ["O", 0.036, 0.4317, 0.6213], ["Sr", 0.0941, 0.8641, 0.7328], ["Sr", 0.4872, 0.631, 0.6038], ["Sr", 0.774, 0.2429, 0.7722], ["O", 0.1722, 0.2781, 0.6703], ["Sr", 0.149, 0.6672, 0.6018], ["Sr", 0.824, 0.0011, 0.5979], ["Sr", 0.0518, 0.1114, 0.706], ["O", 0.844, 0.4534, 0.7478], ["O", 0.6142, 0.7918, 0.9664], ["O", 0.3162, 0.4039, 0.6243], ["Al", 0.5252, 0.3422, 0.5841], ["Sr", 0.1392, 0.342, 0.5928], ["Sr", 0.8029, 0.783, 0.9428], ["Sr", 0.2697, 0.5961, 0.8172], ["Al", 0.2269, 0.2419, 0.6407], ["O", 0.8537, 0.2508, 0.8435], ["Sr", 0.9226, 0.2335, 0.6548], ["Sr", 0.0101, 0.6338, 0.7822], ["O", 0.5638, 0.3999, 0.7534], ["Sr", 0.2465, 0.5505, 0.655], ["O", 0.3283, 0.828, 0.9768], ["O", 0.3888, 0.7681, 0.6222], ["O", 0.6249, 0.459, 0.9723], ["O", 0.7691, 0.9494, 0.9169], ["O", 0.9684, 0.9367, 0.5721]]}, "definitions": "The barrier for holes is the channel's valence edge less the insulator's, and that for electrons is the insulator's conduction edge less the channel's. By our own rule, the glass's valence edge passes over one filled level for every 20 anions, which in oxides usually puts it 0.2 to 0.7 eV under the highest, and with nitrogen can put it further. Its conduction edge passes over up to as many empty levels that are spread over fewer than ten atoms.", "run_times": ["r²SCAN and HSE06 on the channel's crystal (4 atoms): 11 s on 16 vCPUs (Intel Xeon).", "melt, quench and vibrations of the glass with PET-MAD, 6 runs (113 atoms): 2,340 to 8,472 s each on 4 vCPUs (AMD EPYC).", "r²SCAN relaxation of the glass in the DFT code, 6 runs (113 atoms): 171 to 384 s each on 16 vCPUs (AMD EPYC, Intel Xeon).", "levels of the glass in the DFT code, once with HSE06 and twice with dielectric-dependent PBE0, 6 runs (113 atoms): 332 to 645 s each on 16 vCPUs (AMD EPYC, Intel Xeon).", "melt and quench of the insulator on the channel with PET-MAD, 10 runs (290 atoms): 685 to 2,175 s each on 16 vCPUs (AMD EPYC, Intel Xeon).", "r²SCAN relaxation of the stack in the DFT code, 10 runs (380 atoms): 711 to 2,630 s each on 16 vCPUs (Intel Xeon)."]}